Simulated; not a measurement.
{"formula": "Li5MoBr8", "space_group": "Cmmm", "property": "magnetocrystalline anisotropy and orbital moments", "method": {"name": "r²SCAN with spin–orbit coupling, in the projected form, by second variation", "program": "dft", "known_error": "On insulators with first-row d³ or high-spin d⁵ ions in our tests, it missed the measured anisotropy by up to 0.35 meV per magnetic atom. On eight of those in the DFT code, second variation missed by up to 0.13 meV, which was half of that crystal's measured value, and gave the wrong sign for one with a tiny anisotropy. r²SCAN has no unique form for spins that can tilt. On 60 random magnets with small cells, in the DFT code but with older PAW data and coarser k-meshes, the spin–orbit part in its multicollinear form, which we trust less, differed from the projected form's by a median of 21%, and had the other sign for 6. In the projected form, second variation came within 10% of self-consistent runs for 56 of the 58 of those that had both."}, "notes": ["These values belong to the calculated collinear order, which may well not be the real one, and another order would have others.", "In the calculated order, spins are opposed in half of the Mo–Mo pairs at 6.72 Å and in all at 7.79 Å. The real crystal's pattern can be another.", "Spin–orbit coupling is added to the collinear state by second variation. In r²SCAN the spin moments within atomic spheres are Mo ±2.24 μB. This calculation leaves out the U, so its moments and gap differ from the ground state's. Without spin–orbit coupling, and on a rough k-mesh, the gap is about 2.7 eV.", "With 4d and 5d ions we have set three insulators against measurements, whose sizes are uncertain by a factor of two or three. For SrRu₂O₆ and NaOsO₃ r²SCAN gave the measured easy axis, but a smaller size, by up to about five times, or fifteen with canting left out. For (NH₄)₂ReF₆, with rubidium standing in for its ammonium, it gave about twice the size that a powder's susceptibility suggests, and the other sign.", "The anisotropy is for 0 K, and includes the dipolar energy. We haven't tested the orbital moments against measurements.", "The remaining notes are on the crystal's structure and ground state.", "The gap in r²SCAN+U may be too narrow, but a U on Mo or W can also open a gap in a crystal that is really a metal.", "r²SCAN+U can choose the wrong magnetic order, or give one to a crystal that really has none."], "caution": "Some of these results are doubtful; see the notes after them.", "values": {"anisotropy_constant_MJ_per_m3": 0.0037, "anisotropy_energy_meV_per_magnetic_atom": 0.0076, "easy_axis": "[0.73 1 0]", "hard_axis": "c", "direction_is_clear_of_the_known_error": false, "orbital_moments_μB": {"spins along [0.73 1 0]": {"Mo": -0.012}, "spins along [1 −0.37 0]": {"Mo": -0.015}}}, "structure": {"cell": {"a": 7.788, "b": 10.944, "c": 7.785}, "sites": [["Li", "2a", 0, 0, 0], ["Li", "8m", 0.25, 0.25, 0.2311], ["Mo", "2d", 0, 0, 0.5], ["Br", "4i", 0, 0.2483, 0], ["Br", "4j", 0, 0.2406, 0.5], ["Br", "8o", 0.2382, 0, 0.2603]], "relaxed_in": "r²SCAN+U (U = 2.7 eV on Mo)", "starting_structure": "a calculated one, made by putting other elements into a structure from the Materials Project or the Crystallography Open Database and relaxing it with the learned potential PET-OMat"}, "ground_state": {"method": "r²SCAN+U", "program": "dft", "energy_above_hull_meV_per_atom": 0, "magnetic_order": "antiferromagnetic", "kind_of_order_is_decided_in_this_method": false}, "notes_on_the_results": {"notes": ["The easiest direction comes out as [0.73 1 0]. Spins along [1 −0.37 0] cost 0.0076 meV per magnetic atom more, and along c, the hardest, 0.0746. The barrier between the first two is K = 0.0037 MJ/m³. K is less than semilocal functionals usually miss by in an insulator, so which direction is easier isn't settled. The order has less symmetry than the crystal, and this is for the domain whose spins are reversed by the shortest step along [1 −1 0] and kept by that along [110].", "In meV per magnetic atom, the energy along [1 −0.37 0] less that along [0.73 1 0] is made of +0.0012 from spin–orbit coupling in second variation and +0.0065 from the dipolar fields between the atoms (without a sample's shape). Half the change in each element's spin–orbit energy is Li +0.0000, Mo −0.0215, Br +0.0192. That splits what two elements cause together equally between them, and would add up to the first part if second order were exact.", "Orbital moments are means over a site's atoms, projected on orthogonalised (Löwdin) atomic orbitals, in second variation, and positive where parallel to the atom's spin.", "The elements' parts nearly cancel, so second variation may be far off a self-consistent result.", "The dipolar part is summed over the spin density of the run without spin–orbit coupling. It leaves out each atom's field on itself, taking an atom to be all the points that lie nearest to it.", "In its projected form, r²SCAN sees the spin density only along the direction that is being tested, so a tilt of the spins away from that direction has no exchange field.", "The finest k-mesh has 128 points, with a smearing of 0.05 eV. The directions are compared by their free energies at that smearing. The PAW data and the cutoff, of 495 eV, are the defaults of the DFT code.", "The remaining notes are on the crystal's structure and ground state.", "The magnetic order is undecided, since the lowest states are too close to rank with confidence.", "The gap depends on the order: in r²SCAN+U and on the same k-points, another state, with a net moment of 3.0 μB per formula unit, has a gap that is 0.28 eV narrower."]}, "run_times": {"this_property": ["r²SCAN single point (28 atoms, 16 k-points, spin-polarised): 23 s on 8 vCPUs (Intel Xeon).", "NumPy and SciPy, dipolar sum over the spin density: 21 s on 8 vCPUs (Intel Xeon).", "r²SCAN single point with force-theorem magnetic anisotropy, continued from the converged state, 2 runs (28 atoms, 16 k-points, spin-polarised): 83 s and 3.5 min (128-point k-mesh for the non-self-consistent bands) on 8 vCPUs (Intel Xeon).", "Together these used 45 vCPU-minutes."]}}